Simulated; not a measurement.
{"formula": "LiCrHfSe4", "space_group": "P2/m", "property": "magnetic ordering temperature, exchange couplings and magnons", "method": {"name": "r²SCAN fit to collinear orders' energies, with a classical Monte Carlo", "program": "The DFT code and UppASD 6.0.2", "known_error": "On insulators in our tests, it came within a quarter of the measured ordering temperature for 8 of 17, and was mostly too high."}, "notes": ["The couplings are from the energies of collinear orders, with the relaxed crystal held. 18 runs were made, in cells of up to 28 atoms. The k-meshes have 16 to 36 points.", "The magnons are from linear spin-wave theory without anisotropy.", "The Curie–Weiss temperature is much rougher than an ordering temperature, and can have the wrong sign where couplings compete.", "A coupling's neighbours are the number of such pairs that an atom of its first site has, on average.", "With the same couplings, quantum spins S would have mean-field and Curie–Weiss temperatures (S + 1)/S times as large as these classical ones.", "For Cr, Mn, Fe and Ni, r²SCAN's couplings are about 1.2 to 2.2 times too strong (judging by Alaei et al., arXiv:2504.15764). Classical spins order too low, which partly hides that in the temperature.", "The values leave out spin–orbit coupling.", "The remaining notes are on the crystal's structure and ground state.", "With spin–orbit coupling a gap in r²SCAN is usually too narrow, so it needn't be nearer the real one than the gap without.", "r²SCAN can choose the wrong magnetic order, or give one to a crystal that really has none."], "caution": "The crystal's structure or ground state is in some doubt; see the notes after the results.", "values": {"neel_temperature_K": 56, "mean_field_temperature_K": 111, "curie_weiss_temperature_K": 42, "model_keeps_the_order": true, "magnon_bandwidth_meV": 37, "fastest_magnon_speed_km_per_s": 5.6, "slowest_magnon_speed_km_per_s": 1.5, "mean_spins_with_what_they_induce_μB": {"Cr": 3.0}, "chief_couplings": [{"pair": "Cr–Cr", "distance_Å": 3.73, "neighbours": 2, "spins": "parallel", "J_meV": 11.7}, {"pair": "Cr–Cr", "distance_Å": 6.42, "neighbours": 2, "spins": "opposed", "J_meV": 0.4}, {"pair": "Cr–Cr", "distance_Å": 6.48, "neighbours": 2, "spins": "opposed", "J_meV": -0.31}, {"pair": "Cr–Cr", "distance_Å": 7.43, "neighbours": 4, "spins": "opposed", "J_meV": -2.3}, {"pair": "Cr–Cr", "distance_Å": 7.47, "neighbours": 2, "spins": "parallel", "J_meV": -1.8}]}, "structure": {"cell": {"a": 6.419, "b": 3.734, "c": 6.477, "beta": 89.95}, "sites": [["Li", "1a", 0, 0, 0], ["Cr", "1c", 0, 0, 0.5], ["Hf", "1h", 0.5, 0.5, 0.5], ["Se", "2m", 0.3262, 0, 0.2649], ["Se", "2n", 0.1551, 0.5, 0.7277]], "relaxed_in": "r²SCAN", "starting_structure": "a calculated one, made by putting other elements into a structure from the Materials Project or the Crystallography Open Database and relaxing it with the learned potential PET-OMat"}, "ground_state": {"method": "r²SCAN", "program": "dft", "energy_above_hull_meV_per_atom": 5, "magnetic_order": "antiferromagnetic"}, "notes_on_the_results": {"notes": ["They are fitted to E = −Σ J e·e over pairs of unit vectors, so a positive J favours parallel spins. There are 6 couplings, out to 7.5 Å, which take in those of longer bonds. Of the couplings, 1 is too small to tell from none, and taken as none. The fit misses the energies by 0.23 meV per spin, where those energies span 33 meV per spin.", "All of one atom's couplings add up to: Cr +28.6 meV. In such a sum each counts as positive where it favours this order. In the model, parallel spins lie 8.9 meV per spin above this order, with the structure held.", "In the model this order is stable against every small turn, so no spiral, canting or other order lies lower.", "The remaining notes are on the crystal's structure and ground state.", "Without a U, the gap in r²SCAN of a compound with moments on an open d shell can be several times too narrow."]}, "run_times": {"this_property": ["r²SCAN single point, 14 runs (14 atoms, spin-polarised): from 27 s (3×3×3 k-mesh) to 51 s (36 k-points) on 4 vCPUs (Intel Xeon), summing to 8.9 min.", "r²SCAN single point, 4 runs (28 atoms, 16 k-points, spin-polarised): 11 to 24 s each on 16 vCPUs (Intel Xeon), summing to 68 s.", "UppASD, classical Heisenberg Monte Carlo temperature scan with the model's ground state and spin waves (2 spins and 12 couplings per cell, supercells of some thousands of spins): 20 s on 16 vCPUs (AMD EPYC).", "Together these used 59 vCPU-minutes."]}}